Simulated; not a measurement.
{"formula": "CaZn2Sb2", "space_group": "P-3m1", "property": "shifts of the vibrations at Γ with pressure", "method": {"name": "harmonic modes at Γ, from force constants by displacements in r²SCAN+rVV10, in cells with 1% less and more volume, with the shape and atoms relaxed", "program": "The DFT code, with our own scripts for the modes and their slopes", "known_error": "In our tests on 14 insulators without moments, half of 62 measured slopes, all under 10 cm⁻¹ per GPa, were met within 0.4, and nine in ten within 1.1."}, "notes": ["A Grüneisen parameter is −d ln ν/d ln V, and a slope is that times the frequency over the bulk modulus, both at zero pressure and 0 K.", "Under 50 cm⁻¹ neither a Grüneisen parameter nor a slope counts as a value, since a small error in the forces can change them much.", "In our tests, two codes' Grüneisen parameters differed by up to 0.15 for lines above 170 cm⁻¹, and mostly by up to 0.4 for those from 90 to 150, and none under 90 was compared. For a line near 90 cm⁻¹ that pressure softens fast, they were −5.9 and −4.4.", "Polar modes are taken at their transverse frequencies.", "The values leave out spin–orbit coupling.", "The remaining notes are on the crystal's structure and ground state.", "With spin–orbit coupling a gap in r²SCAN+rVV10 is usually too narrow, so it needn't be nearer the real one than the gap without."], "caution": "Some of these results are doubtful; see the notes after them.", "structure": {"cell": {"a": 4.42, "c": 7.413}, "sites": [["Ca", "1a", 0, 0, 0], ["Zn", "2d", "1/3", "2/3", 0.3684], ["Sb", "2d", "1/3", "2/3", 0.7422]], "relaxed_in": "r²SCAN+rVV10", "starting_structure": "a measured one from the Crystallography Open Database"}, "values": {"highest_mode_slope_cm-1_per_GPa": 5.2, "highest_mode_gruneisen_parameter": 1.41, "least_gruneisen_parameter_of_modes_from_50_cm-1": 1.4, "modes": [{"frequency_cm-1": 45, "symmetry": "Eg", "allowed_in": "Raman", "gruneisen_parameter": null, "slope_cm-1_per_GPa": null, "kinetic_energy_and_motion": "Sb 61%, Zn 39%"}, {"frequency_cm-1": 101, "symmetry": "A1g", "allowed_in": "Raman", "gruneisen_parameter": 1.4, "slope_cm-1_per_GPa": 2.8, "kinetic_energy_and_motion": "Zn 80%, Sb 20%"}, {"frequency_cm-1": 138, "symmetry": "Eu", "allowed_in": "infrared", "gruneisen_parameter": 2.1, "slope_cm-1_per_GPa": 5.6, "kinetic_energy_and_motion": "Ca 70%, Zn 30%"}, {"frequency_cm-1": 142, "symmetry": "A2u", "allowed_in": "infrared", "gruneisen_parameter": 2.3, "slope_cm-1_per_GPa": 6.3, "kinetic_energy_and_motion": "Zn 46%, Sb 41%; stretches Zn–Sb"}, {"frequency_cm-1": 145, "symmetry": "A1g", "allowed_in": "Raman", "gruneisen_parameter": 1.7, "slope_cm-1_per_GPa": 4.7, "kinetic_energy_and_motion": "Sb 80%, Zn 20%; stretches Zn–Sb"}, {"frequency_cm-1": 172, "symmetry": "Eu", "allowed_in": "infrared", "gruneisen_parameter": 1.82, "slope_cm-1_per_GPa": 6.0, "kinetic_energy_and_motion": "Sb 41%, Zn 39%, Ca 21%; stretches Zn–Sb"}, {"frequency_cm-1": 174, "symmetry": "Eg", "allowed_in": "Raman", "gruneisen_parameter": 1.46, "slope_cm-1_per_GPa": 4.9, "kinetic_energy_and_motion": "Zn 61%, Sb 39%; stretches Zn–Sb"}, {"frequency_cm-1": 191, "symmetry": "A2u", "allowed_in": "infrared", "gruneisen_parameter": 1.41, "slope_cm-1_per_GPa": 5.2, "kinetic_energy_and_motion": "Ca 77%, Zn 23%"}], "bulk_modulus_GPa": 52, "percent_change_of_axes_for_1_percent_of_volume": {"a": 0.29, "c": 0.42}}, "ground_state": {"method": "r²SCAN+rVV10", "program": "dft", "energy_above_hull_meV_per_atom": 0, "magnetic_order": "none"}, "notes_on_the_results": {"notes": ["In its harmonic spectrum, by frozen waves, a mode at Γ or on the zone's boundary is too soft, beside the calculation's noise, to be sure of its frequency or that it's real.", "The remaining notes are on the crystal's structure and ground state.", "In r²SCAN+rVV10, a gap as narrow as this crystal's is often half the real one, or less."]}, "run_times": {"this_property": ["r²SCAN+rVV10 relaxation in a fixed cell, 3 runs (5 atoms, 375 k-points): from 10 s (2 steps) to 11 s (1 step) on 4 vCPUs (AMD EPYC), summing to 32 s.", "r²SCAN+rVV10 relaxation in a fixed cell, 4 runs (5 atoms, 375 k-points): from 5 s (1 step) to 9 s (4 steps) on 16 vCPUs, summing to 28 s.", "r²SCAN+rVV10 finite-difference Γ-point phonons with their ground state, 4 runs (5 atoms): from 23 s (375 k-points) to 65 s (1,536 k-points) on 16 vCPUs (AMD EPYC), summing to 3.5 min.", "Together these used 65 vCPU-minutes."]}}